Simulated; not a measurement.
{"series": "Ions by the loss of X from MoCl2X2, in the gas", "what_changes": "the ligand X", "about": "These values are gathered from the members' own records, and the series may have further members that aren't given here. A pair of members is compared in the methods that have both. The methods disagree on it if two put it in opposite orders, each by more than any stated margin, and it's otherwise too close to tell if one is within that margin. Signs are counted likewise. A percentage is null where the mean size is within the margin. Agreement between methods doesn't show that they're right.", "quantities": [{"quantity": "the threshold at 0 K of dissociative attachment, with the electron on what is lost, in eV", "methods_and_checks": ["A threshold is the least energy that an electron has to bring for the parts at rest, with no barrier or resonance calculated, and a negative one means that the step gives out energy. Single points in PySCF, in a triple-zeta basis with diffuse functions (quadruple zeta for CCSD(T)), on ωB97X-D3(BJ) structures, with a shared spin–orbit shift and, unless the value is vertical, zero-point energy. A member may never have been made. Each ion has the lowest form that any start reached. Other isomers weren't searched for, and may lie lower. Thresholds of attachment aren't checked against measurements."], "members": [{"member": "e⁻ + MoCp2Cl2 → MoCpCl2 + Cp⁻ (X = Cp)", "ωB97M-V": 0.76, "PBE0-D3(BJ)": 0.72, "r²SCAN-D4": 0.65, "B2GP-PLYP-D3(BJ)": 1.3}, {"member": "e⁻ + MoH2Cl2 → MoHCl2 + H⁻ (X = H)", "ωB97M-V": 1.71, "PBE0-D3(BJ)": 1.82, "r²SCAN-D4": 1.89, "B2GP-PLYP-D3(BJ)": 1.95, "CCSD(T)": 1.77}, {"member": "e⁻ + MoF2Cl2 → MoFCl2 + F⁻ (X = F)", "ωB97M-V": 1.22, "PBE0-D3(BJ)": 1.31, "r²SCAN-D4": 1.54, "B2GP-PLYP-D3(BJ)": 1.26, "CCSD(T)": 1.2}, {"member": "e⁻ + MoCl2Br2 → MoCl2Br + Br⁻ (X = Br)", "ωB97M-V": -0.6, "PBE0-D3(BJ)": -0.4, "r²SCAN-D4": -0.23, "B2GP-PLYP-D3(BJ)": -0.24, "CCSD(T)": -0.49}], "agreement": {"margin": 0.05, "all methods": {"on_each_member's_sign": {"agree": 4, "disagree": 0}, "on_each_pair's_order": {"agree": 5, "disagree": 0, "too_close_to_tell": 1}}, "PBE0-D3(BJ) against ωB97M-V": {"on_each_member's_sign": {"agree": 4, "disagree": 0}, "on_each_pair's_order": {"agree": 6, "disagree": 0}, "mean_difference": 0.09, "mean_absolute_difference_as_percent_of_the_mean_size": 10.3, "mean_absolute_difference_in_changes_between_members_as_percent_of_their_mean_size": 10.0}, "r²SCAN-D4 against ωB97M-V": {"on_each_member's_sign": {"agree": 4, "disagree": 0}, "on_each_pair's_order": {"agree": 6, "disagree": 0}, "mean_difference": 0.19, "mean_absolute_difference_as_percent_of_the_mean_size": 22.8, "mean_absolute_difference_in_changes_between_members_as_percent_of_their_mean_size": 21.4}, "B2GP-PLYP-D3(BJ) against ωB97M-V": {"on_each_member's_sign": {"agree": 4, "disagree": 0}, "on_each_pair's_order": {"agree": 5, "disagree": 0, "too_close_to_tell": 1}, "mean_difference": 0.295, "mean_absolute_difference_as_percent_of_the_mean_size": 27.5, "mean_absolute_difference_in_changes_between_members_as_percent_of_their_mean_size": 21.9}, "CCSD(T) against ωB97M-V": {"on_each_member's_sign": {"agree": 3, "disagree": 0}, "on_each_pair's_order": {"agree": 3, "disagree": 0}, "mean_difference": 0.05, "mean_absolute_difference_as_percent_of_the_mean_size": 5.4, "mean_absolute_difference_in_changes_between_members_as_percent_of_their_mean_size": 5.6}}}, {"quantity": "the threshold at 0 K of dissociative ionisation, in eV", "methods_and_checks": ["A threshold is the least energy that an electron has to bring for the parts at rest, with no barrier or resonance calculated, and a negative one means that the step gives out energy. Single points in PySCF, in a triple-zeta basis with diffuse functions (quadruple zeta for CCSD(T)), on ωB97X-D3(BJ) structures, with a shared spin–orbit shift and, unless the value is vertical, zero-point energy. A member may never have been made. Each ion has the lowest form that any start reached. Other isomers weren't searched for, and may lie lower. The check that follows covers only the members that are marked as within it. On 16 measured thresholds of dissociative ionisation (of halomethanes, three hydrides and three carbonyls), ωB97M-V is off by a mean of 0.25 eV (2.1%), which passes the limit of 3% that was set beforehand, as do its trends."], "members": [{"member": "e⁻ + MoCp2Cl2 → MoCpCl2⁺ + Cp + 2 e⁻ (X = Cp)", "ωB97M-V": 9.89, "PBE0-D3(BJ)": 9.67, "r²SCAN-D4": 9.45, "B2GP-PLYP-D3(BJ)": 10.24}, {"member": "e⁻ + MoH2Cl2 → MoHCl2⁺ + H + 2 e⁻ (X = H)", "ωB97M-V": 11.31, "PBE0-D3(BJ)": 11.18, "r²SCAN-D4": 11.21, "B2GP-PLYP-D3(BJ)": 11.13, "CCSD(T)": 11.23}, {"member": "e⁻ + MoF2Cl2 → MoFCl2⁺ + F + 2 e⁻ (X = F)", "ωB97M-V": 13.73, "PBE0-D3(BJ)": 13.61, "r²SCAN-D4": 13.71, "B2GP-PLYP-D3(BJ)": 13.62, "CCSD(T)": 13.65}, {"member": "e⁻ + MoCl2Br2 → MoCl2Br⁺ + Br + 2 e⁻ (X = Br)", "ωB97M-V": 11.63, "PBE0-D3(BJ)": 11.72, "r²SCAN-D4": 11.75, "B2GP-PLYP-D3(BJ)": 11.71, "CCSD(T)": 11.62}], "agreement": {"margin": 0.05, "all methods": {"on_each_member's_sign": {"agree": 4, "disagree": 0}, "on_each_pair's_order": {"agree": 6, "disagree": 0}}, "PBE0-D3(BJ) against ωB97M-V": {"on_each_member's_sign": {"agree": 4, "disagree": 0}, "on_each_pair's_order": {"agree": 6, "disagree": 0}, "mean_difference": -0.095, "mean_absolute_difference_as_percent_of_the_mean_size": 1.2, "mean_absolute_difference_in_changes_between_members_as_percent_of_their_mean_size": 7.9}, "r²SCAN-D4 against ωB97M-V": {"on_each_member's_sign": {"agree": 4, "disagree": 0}, "on_each_pair's_order": {"agree": 6, "disagree": 0}, "mean_difference": -0.11, "mean_absolute_difference_as_percent_of_the_mean_size": 1.5, "mean_absolute_difference_in_changes_between_members_as_percent_of_their_mean_size": 14.9}, "B2GP-PLYP-D3(BJ) against ωB97M-V": {"on_each_member's_sign": {"agree": 4, "disagree": 0}, "on_each_pair's_order": {"agree": 6, "disagree": 0}, "mean_difference": 0.035, "mean_absolute_difference_as_percent_of_the_mean_size": 1.5, "mean_absolute_difference_in_changes_between_members_as_percent_of_their_mean_size": 15.0}, "CCSD(T) against ωB97M-V": {"on_each_member's_sign": {"agree": 3, "disagree": 0}, "on_each_pair's_order": {"agree": 3, "disagree": 0}, "mean_difference": -0.0567, "mean_absolute_difference_as_percent_of_the_mean_size": 0.5, "mean_absolute_difference_in_changes_between_members_as_percent_of_their_mean_size": 2.9}}}, {"quantity": "the threshold at 0 K of dissociative attachment, with the electron on what remains, in eV", "methods_and_checks": ["A threshold is the least energy that an electron has to bring for the parts at rest, with no barrier or resonance calculated, and a negative one means that the step gives out energy. Single points in PySCF, in a triple-zeta basis with diffuse functions (quadruple zeta for CCSD(T)), on ωB97X-D3(BJ) structures, with a shared spin–orbit shift and, unless the value is vertical, zero-point energy. A member may never have been made. Each ion has the lowest form that any start reached. Other isomers weren't searched for, and may lie lower. Thresholds of attachment aren't checked against measurements."], "members": [{"member": "e⁻ + MoCp2Cl2 → MoCpCl2⁻ + Cp (X = Cp)", "ωB97M-V": 0.76, "PBE0-D3(BJ)": 0.83, "r²SCAN-D4": 0.72, "B2GP-PLYP-D3(BJ)": 1.37}, {"member": "e⁻ + MoH2Cl2 → MoHCl2⁻ + H (X = H)", "ωB97M-V": 0.01, "PBE0-D3(BJ)": 0.01, "r²SCAN-D4": 0.23, "B2GP-PLYP-D3(BJ)": 0.07, "CCSD(T)": 0.01}, {"member": "e⁻ + MoF2Cl2 → MoFCl2⁻ + F (X = F)", "ωB97M-V": 2.41, "PBE0-D3(BJ)": 2.47, "r²SCAN-D4": 2.84, "B2GP-PLYP-D3(BJ)": 2.54, "CCSD(T)": 2.4}, {"member": "e⁻ + MoCl2Br2 → MoCl2Br⁻ + Br (X = Br)", "note": "CCSD(T) is unsure, since its triples move it by 0.63 eV for this value.", "ωB97M-V": 0.01, "PBE0-D3(BJ)": 0.38, "r²SCAN-D4": 0.71, "B2GP-PLYP-D3(BJ)": 0.53, "CCSD(T)": 0.19}], "agreement": {"margin": 0.05, "all methods": {"on_each_member's_sign": {"agree": 2, "disagree": 0, "too_close_to_tell": 2}, "on_each_pair's_order": {"agree": 4, "disagree": 0, "too_close_to_tell": 2}}, "PBE0-D3(BJ) against ωB97M-V": {"on_each_member's_sign": {"agree": 2, "disagree": 0, "too_close_to_tell": 2}, "on_each_pair's_order": {"agree": 5, "disagree": 0, "too_close_to_tell": 1}, "mean_difference": 0.125, "mean_absolute_difference_as_percent_of_the_mean_size": 15.7, "mean_absolute_difference_in_changes_between_members_as_percent_of_their_mean_size": 14.1}, "r²SCAN-D4 against ωB97M-V": {"on_each_member's_sign": {"agree": 2, "disagree": 0, "too_close_to_tell": 2}, "on_each_pair's_order": {"agree": 4, "disagree": 0, "too_close_to_tell": 2}, "mean_difference": 0.327, "mean_absolute_difference_as_percent_of_the_mean_size": 43.6, "mean_absolute_difference_in_changes_between_members_as_percent_of_their_mean_size": 30.6}, "B2GP-PLYP-D3(BJ) against ωB97M-V": {"on_each_member's_sign": {"agree": 2, "disagree": 0, "too_close_to_tell": 2}, "on_each_pair's_order": {"agree": 5, "disagree": 0, "too_close_to_tell": 1}, "mean_difference": 0.33, "mean_absolute_difference_as_percent_of_the_mean_size": 41.4, "mean_absolute_difference_in_changes_between_members_as_percent_of_their_mean_size": 25.7}, "CCSD(T) against ωB97M-V": {"on_each_member's_sign": {"agree": 1, "disagree": 0, "too_close_to_tell": 2}, "on_each_pair's_order": {"agree": 2, "disagree": 0, "too_close_to_tell": 1}, "mean_difference": 0.0567, "mean_absolute_difference_as_percent_of_the_mean_size": 7.8, "mean_absolute_difference_in_changes_between_members_as_percent_of_their_mean_size": 7.9}}}]}